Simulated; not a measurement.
{"formula": "Hf5Re24", "space_group": "I-43m", "property": "Bader charges", "method": {"name": "r²SCAN, with Bader's analysis of the density", "program": "our DFT code", "known_error": "In our tests on over 100 crystals, our DFT code's and VASP's mean charges of an element differed by 0.01 e in the median, and by about 0.3 e at most, in perchlorates, where our DFT code's match a calculation with all the electrons."}, "notes": ["Sites are numbered by element in the order of the structure's list, and are given only where an element's atoms differ by 0.05 e or more.", "A Bader charge is not an oxidation state: in a salt it's usually smaller, and in an alloy it also counts how the atoms share the space.", "Our own script averages the atoms' charges, and gives any maximum of the density on a bond between two like atoms of a non-metal or metalloid to those atoms.", "Electrons between the atoms, as in an electride, count as an atom's unless the density has a maximum there.", "The values leave out spin–orbit coupling."], "values": {"mean_charges_e": {"Hf": 1.68, "Re": -0.35}, "charges_of_unlike_sites_e": {"Re1": -0.43, "Re2": -0.27}, "mean_basin_volumes_Å3": {"Hf": 12.2, "Re": 16.6}}, "structure": {"cell": {"a": 9.714}, "sites": [["Hf", "2a", 0, 0, 0], ["Hf", "8c", 0.186, 0.186, 0.186], ["Re", "24g", 0.0911, 0.0911, 0.7151], ["Re", "24g", 0.1404, 0.1404, 0.4639]], "relaxed_in": "r²SCAN", "starting_structure": "a calculated one from the Materials Project"}, "ground_state": {"method": "r²SCAN", "program": "our DFT code", "energy_above_hull_meV_per_atom": 0, "magnetic_order": "none"}, "run_times": {"this_property": ["Our DFT code, r²SCAN single point with Bader charges (29 atoms, 6×6×6 k-mesh): 90 s on 16 vCPUs (Intel Xeon)."]}}